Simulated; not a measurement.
{"formula": "MgRh6As4", "space_group": "P-6m2", "property": "Raman spectrum", "method": {"name": "harmonic modes at Γ, from force constants by perturbation theory in r²SCAN", "program": "The DFT code, with our own scripts for the modes and their symmetries", "known_error": "In our tests on 8 metals, half of 23 measured Raman lines were met within 2.1%, but three were 13 to 15% off."}, "notes": ["Only a few kinds of bond are examined in naming a mode's motion, so it may also stretch others.", "The lines' areas aren't calculated.", "The k-points can move a metal's low modes far: in our tests a denser mesh raised one by half in one metal, and made a large imaginary one real in another."], "caution": "Some of these results are doubtful; see the notes after them.", "structure": {"cell": {"a": 7.288, "c": 3.626}, "sites": [["Mg", "1a", 0, 0, 0], ["Rh", "3j", 0.5346, 0.4654, 0], ["Rh", "3k", 0.1937, 0.8063, 0.5], ["As", "1c", "1/3", "2/3", 0], ["As", "3k", 0.8134, 0.1866, 0.5]], "relaxed_in": "r²SCAN", "starting_structure": "a measured one from the Crystallography Open Database"}, "values": {"lines_allowed_by_symmetry": 13, "strongest_line_cm-1": null, "strongest_line_percent_of_area": null, "strongest_line_efficiency_1e-9_per_cm_per_sr": null, "total_efficiency_1e-9_per_cm_per_sr": null, "lines": [{"frequency_cm-1": 83, "symmetry": "E′", "kinetic_energy_and_motion": "Rh 70%, As 25%"}, {"frequency_cm-1": 103, "symmetry": "E″", "kinetic_energy_and_motion": "Rh 85%, As 15%"}, {"frequency_cm-1": 131, "symmetry": "E′", "kinetic_energy_and_motion": "Mg 43%, Rh 40%, As 17%"}, {"frequency_cm-1": 132, "symmetry": "E″", "kinetic_energy_and_motion": "Rh 99%"}, {"frequency_cm-1": 143, "symmetry": "A1′", "kinetic_energy_and_motion": "Rh 93%"}, {"frequency_cm-1": 157, "symmetry": "E′", "kinetic_energy_and_motion": "Rh 62%, Mg 20%, As 18%"}, {"frequency_cm-1": 173, "symmetry": "E′", "kinetic_energy_and_motion": "Rh 61%, As 22%, Mg 17%"}, {"frequency_cm-1": 174, "symmetry": "E″", "kinetic_energy_and_motion": "As 83%, Rh 17%; stretches Rh–As"}, {"frequency_cm-1": 201, "symmetry": "A1′", "kinetic_energy_and_motion": "Rh 99%"}, {"frequency_cm-1": 215, "symmetry": "E′", "kinetic_energy_and_motion": "As 64%, Rh 31%; stretches Rh–As"}, {"frequency_cm-1": 226, "symmetry": "A1′", "kinetic_energy_and_motion": "As 93%"}, {"frequency_cm-1": 231, "symmetry": "E′", "kinetic_energy_and_motion": "Rh 63%, As 31%"}, {"frequency_cm-1": 284, "symmetry": "E′", "kinetic_energy_and_motion": "As 90%; stretches Rh–As"}], "optical_modes_by_where_symmetry_allows_them": {"Raman": "3A1′ + 3E″", "infrared": "4A2″", "Raman and infrared": "7E′", "neither Raman nor infrared": "3A2′"}}, "ground_state": {"method": "r²SCAN", "program": "dft", "energy_above_hull_meV_per_atom": 24, "magnetic_order": "none"}, "notes_on_the_results": {"notes": ["In r²SCAN the crystal has no gap, so any laser would be in resonance.", "A separate calculation of its harmonic spectrum, by frozen waves, found no imaginary mode at its own wavevectors."]}, "run_times": {"this_property": ["r²SCAN DFPT Γ-point phonons with their ground state (11 atoms, 686 k-points): 29 min on 16 vCPUs (AMD EPYC)."]}}